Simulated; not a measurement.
{"material": "HfO2, as a (111) film at -2% biaxial strain", "wanted": "its permittivity, stiffness and piezoelectric constants", "series": ["Fluorite oxides, in a cell of 32 formula units, as a (111) film at -2% strain: the host changes", "HfO2, in a cell of 32 formula units, as a film at -2% strain: the film's plane changes", "HfO2, in a cell of 32 formula units, as a (111) film: the strain changes"], "method": "Plane-wave PAW DFT in our DFT code, at 0 K, in a neutral periodic cell of 32 formula units, Hf32O64, with a smooth cutoff centred at 570 eV (510 in HSE06). Structures were searched with the learned potential PET-MAD, and relaxed on the forces of r²SCAN+rVV10. The film is a bulk cell with no surfaces, whose plane is held at this strain from the same composition's stress-free polar phase (positive is tensile). It can stretch and shear out of that plane. The other phases are clamped to that plane, each in the lowest of the orientations that fit it best. One that wasn't found may last in an orientation that fits less well. Values in r²SCAN, PBEsol and LDA are each relaxed again in that functional, on its own lattice. Gaps are between the last filled and the first empty level on four k-points that include Γ, after a search for lower electronic states, and HSE06's are on the r²SCAN+rVV10 structures. Optical permittivities and Born charges are by perturbation theory, on k-points that our DFT code refines. The ions' harmonic response, the stiffness and the Berry phases are by finite differences on the k-point (¼, ¼, ¼).", "definitions": "Permittivities are relative and at fixed strain, stiffnesses are at fixed field, and piezoelectric constants are the proper ones. All are those of one domain, with no part from moving walls, hopping defects or a change of phase. Axes 1, 2 and 3 are x, y and z, which lie along or near each cell's a, b and c. In the polar phase a is the long axis, and c points along the polarisation as counted from the fluorite structure. The tetragonal phase has a cell like the fluorite's, and its fourfold axis is that of its largest shift, which is usually a. d33f is along the normal of the film, with the plane across it clamped. A mean is a third of the trace. Stiffnesses are the slopes of the stress in the strained state, and C13 is that of σ3. The effective polar frequency is that at which one vibration with all the Born charges' strength would give the ions' part of the permittivity. The shifts are means along axis 3, for a field or a strain along it, and linearity is tested only there. Coordinations are Hoppe's effective ones.", "known_errors": ["Mean errors of r²SCAN+rVV10 against measurements at room temperature, with marks that were set beforehand: monoclinic and polar fluorites' static permittivity, 17% on 4 values (mark 25%); bulk yttria-stabilised zirconia's static permittivity, 21% on 4 values (mark 20%) and 44% on 1 change with doping, which misses; doped tetragonal and cubic films' static permittivity, 41% on 6 values (mark 25%), which misses; yttria-stabilised zirconia's optical permittivity, 9% on 1 value (mark 10%).", "For HfO2 and its alloys alone, the sizes were off by these amounts: static permittivity −31 to +145% (8 values).", "For ZrO2 and its alloys alone, the sizes were off by these amounts: static permittivity −11 to +27% (6 values); optical permittivity +9% (1 value).", "Laboratories differ by up to about half on these permittivities. Stiffnesses, piezoelectric constants, strained films and uncompensated vacancies weren't checked against measurements.", "Against denser k-meshes, in one or two doped cells, the semilocal permittivities, stiffnesses and e33 moved by 0.2% at most, and the shears' e by under 2%, but the one k-point splits tetragonal HfO2's two equal principal values by up to 6%.", "In 16 polar cells VASP, along our DFT code's patterns of shifts, differed on average by 2.9% in the ions' part of ε33, 3.7% in e33 and 0.6% in C33.", "In 3 doped hafnias, the standard deviation between two or three quasi-random arrangements was 0 to 2% in the monoclinic phase's mean static permittivity, 1 to 5% in the polar one's, 18 to 39% in the tetragonal one's and 7 to 43% in e33.", "In 5 doped zirconias, the standard deviation between two or three quasi-random arrangements was 0 to 1% in the monoclinic phase's mean static permittivity, 1 to 10% in the polar one's, 2 to 7% in the tetragonal one's and 3 to 32% in e33."], "phases": {"polar orthorhombic (Pca2₁)": {"mean_static_permittivity": {"r²SCAN+rVV10": 19.9, "r²SCAN": 20.4, "PBEsol": 21.1, "LDA": 20.1}, "static_permittivity_normal_to_the_film": {"r²SCAN+rVV10": 21.3, "r²SCAN": 21.9, "PBEsol": 22.6, "LDA": 21.4}, "static_permittivity_11_22_33": {"r²SCAN+rVV10": [17.8, 21.3, 20.6], "r²SCAN": [18.2, 22.0, 21.1], "PBEsol": [18.9, 23.1, 21.4], "LDA": [18.1, 22.0, 20.3]}, "mean_optical_permittivity": {"r²SCAN+rVV10": 4.75, "r²SCAN": 4.72, "PBEsol": 5.15, "LDA": 5.17}, "e33_C_per_m2": {"r²SCAN+rVV10": -1.75, "r²SCAN": -1.55, "PBEsol": -1.67, "LDA": -1.88}, "e31_C_per_m2": {"r²SCAN+rVV10": -1.2, "r²SCAN": -1.35, "PBEsol": -1.18, "LDA": -1.01}, "e32_C_per_m2": {"r²SCAN+rVV10": -1.52, "r²SCAN": -1.5, "PBEsol": -1.47, "LDA": -1.47}, "e15_C_per_m2": {"r²SCAN+rVV10": -0.14, "r²SCAN": -0.17, "PBEsol": -0.14, "LDA": -0.09}, "e24_C_per_m2": {"r²SCAN+rVV10": 0.69, "r²SCAN": 0.69, "PBEsol": 0.73, "LDA": 0.75}, "d33f_pm_per_V": {"r²SCAN+rVV10": -2.49, "r²SCAN": -2.71, "PBEsol": -2.52, "LDA": -2.19}, "C11_C22_C33_GPa": {"r²SCAN+rVV10": [465, 436, 411], "r²SCAN": [448, 436, 419], "PBEsol": [443, 416, 394], "LDA": [477, 435, 403]}, "C23_C13_C12_GPa": {"r²SCAN+rVV10": [146, 145, 192], "r²SCAN": [146, 139, 182], "PBEsol": [143, 143, 185], "LDA": [152, 159, 205]}, "C44_C55_C66_GPa": {"r²SCAN+rVV10": [103, 111, 153], "r²SCAN": [101, 105, 148], "PBEsol": [95, 102, 144], "LDA": [100, 112, 155]}, "gap_eV": {"r²SCAN+rVV10": 4.98, "r²SCAN": 4.98, "PBEsol": 4.38, "LDA": 4.36, "HSE06": 6.15}, "lattice_constants_A": {"r²SCAN+rVV10": [5.183, 4.982, 5.011], "r²SCAN": [5.198, 4.994, 5.027], "PBEsol": [5.181, 4.982, 5.01], "LDA": [5.136, 4.941, 4.965]}, "what_explains_them_in_r²SCAN+rVV10": {"angles_deg": [88.5, 88.6, 88.6], "volume_per_cation_site_A3": 32.32, "density_g_per_cm3": 10.815, "by_element": {"Hf": {"coordination": 6.8, "bond_A": 2.117, "bader_charge_e": 2.73, "mean_born_charge_e": 5.21, "shift_against_O_pm_per_MV_per_cm": 0.63, "shift_against_O_pm_per_percent_of_strain": -1.19}, "O": {"coordination": 3.4, "bond_A": 2.116, "bader_charge_e": -1.36, "mean_born_charge_e": -2.6}}, "mean_stress_in_the_plane_GPa": -9.2, "anions'_mean_polar_shift_A": 0.3, "effective_polar_frequency_per_cm": 326, "ions'_part_of_the_permittivity_33": {"linear": 16.0, "between fields of ±1 MV/cm": 15.9}, "with_the_ions_clamped": {"e33_C_per_m2": 0.63, "C33_GPa": 478}, "ions'_part_of_e33_C_per_m2": {"linear": -2.38, "between strains of ±0.5%": -2.38}}}, "tetragonal (P4₂/nmc)": {"not_found": "It relaxed to a structure nearer to the monoclinic phase. It ended 0.18 Å rms from the pure monoclinic phase, with 0 atoms over 0.7 Å from its sites, and 33% of the way to the tetragonal phase."}, "monoclinic (P2₁/c)": {"orientation": "It has its long axis (when stress-free) at about 55° to the film's normal, its twofold axis at about 55° to the film's normal and the normal within its acute angle.", "mean_static_permittivity": {"r²SCAN+rVV10": 19.9, "r²SCAN": 20.2, "PBEsol": 20.5, "LDA": 19.6}, "static_permittivity_normal_to_the_film": {"r²SCAN+rVV10": 19.1, "r²SCAN": 19.5, "PBEsol": 19.9, "LDA": 19.1}, "static_permittivity's_principal_values": {"r²SCAN+rVV10": [14.4, 19.5, 25.6], "r²SCAN": [14.5, 19.9, 26.2], "PBEsol": [15.1, 20.1, 26.3], "LDA": [14.8, 19.2, 24.9]}, "mean_optical_permittivity": {"r²SCAN+rVV10": 4.56, "r²SCAN": 4.54, "PBEsol": 4.94, "LDA": 4.97}, "gap_eV": {"r²SCAN+rVV10": 5.09, "r²SCAN": 5.11, "PBEsol": 4.5, "LDA": 4.44, "HSE06": 6.26}, "lattice_constants_A": {"r²SCAN+rVV10": [5.016, 5.14, 5.342], "r²SCAN": [5.031, 5.152, 5.361], "PBEsol": [5.019, 5.14, 5.343], "LDA": [4.975, 5.1, 5.292]}, "what_explains_them_in_r²SCAN+rVV10": {"angles_deg": [83.4, 86.8, 88.8], "volume_per_cation_site_A3": 34.14, "density_g_per_cm3": 10.237, "by_element": {"Hf": {"coordination": 6.4, "bond_A": 2.109, "bader_charge_e": 2.73, "mean_born_charge_e": 5.17, "shift_against_O_pm_per_MV_per_cm": 0.43}, "O": {"coordination": 3.3, "bond_A": 2.113, "bader_charge_e": -1.36, "mean_born_charge_e": -2.58}}, "mean_stress_in_the_plane_GPa": -3.8, "effective_polar_frequency_per_cm": 317, "ions'_part_of_the_permittivity_33": {"linear": 10.9, "between fields of ±1 MV/cm": 10.9}}}}, "changes": {"from": "HfO2, as a (111) film at 0% biaxial strain", "the polar phase's static permittivity normal to the film": {"r²SCAN+rVV10": 0.3, "r²SCAN": 0.2, "PBEsol": 0.3, "LDA": 0.2, "methods_agree_on_the_sign": "too close to tell"}, "the polar phase's e33, in C/m²": {"r²SCAN+rVV10": -0.35, "r²SCAN": -0.27, "PBEsol": -0.33, "LDA": -0.41, "methods_agree_on_the_sign": "yes"}, "the polar phase's d33 with its plane clamped, in pm/V": {"r²SCAN+rVV10": -0.71, "r²SCAN": -0.73, "PBEsol": -0.78, "LDA": -0.74, "methods_agree_on_the_sign": "yes"}, "the monoclinic phase's static permittivity normal to the film, with its long axis (when stress-free) at about 55° to the film's normal, its twofold axis at about 55° to the film's normal and the normal within its acute angle": {"r²SCAN+rVV10": -1.0, "r²SCAN": -1.2, "PBEsol": -0.9, "LDA": -0.5, "methods_agree_on_the_sign": "yes", "note": "In at least one method the other case's monoclinic cell is far from its pure phase."}}, "r²SCAN+rVV10_structure_of_the_polar_phase": {"cell_A": [[10.365, 0.125, 0.135], [0.113, 9.962, 0.135], [0.113, 0.125, 10.02]], "fractional_positions": {"Hf": "0.9842 0.9923 0.9995; 0.9842 0.9923 0.4995; 0.0166 0.7585 0.7512; 0.0166 0.7585 0.2512; 0.9842 0.4923 0.9995; 0.9842 0.4923 0.4995; 0.0166 0.2585 0.7512; 0.0166 0.2585 0.2512; 0.7659 0.9894 0.7494; 0.7659 0.9894 0.2494; 0.7332 0.7597 0.0002; 0.7332 0.7597 0.5002; 0.7659 0.4894 0.7494; 0.7659 0.4894 0.2494; 0.7332 0.2597 0.0002; 0.7332 0.2597 0.5002; 0.4842 0.9923 0.9995; 0.4842 0.9923 0.4995; 0.5166 0.7585 0.7512; 0.5166 0.7585 0.2512; 0.4842 0.4923 0.9995; 0.4842 0.4923 0.4995; 0.5166 0.2585 0.7512; 0.5166 0.2585 0.2512; 0.2659 0.9894 0.7494; 0.2659 0.9894 0.2494; 0.2332 0.7597 0.0002; 0.2332 0.7597 0.5002; 0.2659 0.4894 0.7494; 0.2659 0.4894 0.2494; 0.2332 0.2597 0.0002; 0.2332 0.2597 0.5002", "O": "0.8698 0.8532 0.8757; 0.8814 0.8519 0.6246; 0.8698 0.8532 0.3757; 0.8814 0.8519 0.1246; 0.9347 0.5858 0.8138; 0.8141 0.5867 0.5657; 0.9347 0.5858 0.3138; 0.8141 0.5867 0.0657; 0.8698 0.3532 0.8757; 0.8814 0.3519 0.6246; 0.8698 0.3532 0.3757; 0.8814 0.3519 0.1246; 0.9347 0.0858 0.8138; 0.8141 0.0867 0.5657; 0.9347 0.0858 0.3138; 0.8141 0.0867 0.0657; 0.6186 0.8954 0.8739; 0.6316 0.8962 0.6248; 0.6186 0.8954 0.3739; 0.6316 0.8962 0.1248; 0.6861 0.6622 0.8169; 0.5634 0.6621 0.5657; 0.6861 0.6622 0.3169; 0.5634 0.6621 0.0657; 0.6186 0.3954 0.8739; 0.6316 0.3962 0.6248; 0.6186 0.3954 0.3739; 0.6316 0.3962 0.1248; 0.6861 0.1622 0.8169; 0.5634 0.1621 0.5657; 0.6861 0.1621 0.3169; 0.5634 0.1621 0.0657; 0.3698 0.8532 0.8757; 0.3814 0.8519 0.6246; 0.3698 0.8532 0.3757; 0.3814 0.8519 0.1246; 0.4347 0.5858 0.8138; 0.3141 0.5867 0.5657; 0.4347 0.5858 0.3138; 0.3141 0.5867 0.0657; 0.3698 0.3532 0.8757; 0.3814 0.3519 0.6246; 0.3698 0.3532 0.3757; 0.3814 0.3519 0.1246; 0.4347 0.0858 0.8138; 0.3141 0.0867 0.5657; 0.4347 0.0858 0.3138; 0.3141 0.0867 0.0657; 0.1186 0.8954 0.8739; 0.1316 0.8962 0.6248; 0.1186 0.8954 0.3739; 0.1316 0.8962 0.1248; 0.1861 0.6622 0.8169; 0.0634 0.6621 0.5657; 0.1861 0.6622 0.3169; 0.0634 0.6621 0.0657; 0.1186 0.3954 0.8739; 0.1316 0.3962 0.6248; 0.1186 0.3954 0.3739; 0.1316 0.3962 0.1248; 0.1861 0.1622 0.8169; 0.0634 0.1621 0.5657; 0.1861 0.1622 0.3169; 0.0634 0.1621 0.0657"}}, "notes_on_the_results": {"doubts": ["In every method the monoclinic cell lies 29 to 33% of the way from the pure phase to the tetragonal phase, so its permittivity can be far from an undistorted one's."]}, "run_times": ["one phase's search with PET-MAD, and its r²SCAN+rVV10 relaxations in our DFT code, 3 runs (96 atoms): 83 to 106 s each on 4 vCPUs (AMD EPYC).", "one phase's r²SCAN+rVV10 relaxations in our DFT code as a clamped film, with starts and steps from PET-MAD, 3 runs (96 atoms): 91 to 391 s each on 4 vCPUs (AMD EPYC).", "r²SCAN+rVV10 relaxations and responses to fields and strains, for 2 phases, in our DFT code (96 atoms): 3,319 s on 8 vCPUs (AMD EPYC).", "the phases relaxed again in r²SCAN, in our DFT code, with steps from PET-MAD (96 atoms): 191 s on 4 vCPUs (AMD EPYC).", "r²SCAN relaxations and responses to fields and strains, for 2 phases, in our DFT code (96 atoms): 1,994 s on 8 vCPUs (AMD EPYC).", "the phases relaxed again in PBEsol, in our DFT code, with steps from PET-MAD (96 atoms): 135 s on 4 vCPUs (AMD EPYC).", "PBEsol relaxations and responses to fields and strains, for 2 phases, in our DFT code (96 atoms): 1,357 s on 8 vCPUs (AMD EPYC).", "the phases relaxed again in LDA, in our DFT code, with steps from PET-MAD (96 atoms): 144 s on 4 vCPUs (AMD EPYC).", "LDA relaxations and responses to fields and strains, for 2 phases, in our DFT code (96 atoms): 1,352 s on 8 vCPUs (AMD EPYC).", "HSE06 single points in our DFT code, with a search for lower electronic states (96 atoms): 23 s on one H200."]}